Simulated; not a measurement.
{"defect": "Cl in place of N", "place": "in the electrode's outer plane at interface 1", "stack": "amorphous HfO₂ between TiN(001) electrodes", "series": ["The electrode's outermost N site at interface 1, in a stack of amorphous HfO₂ between TiN(001) electrodes, by what takes it", "Cl in place of N, in a stack of amorphous HfO₂ between TiN(001) electrodes, by its depth"], "model": "The clean cell has 289 atoms and an area of 116 Å², with sides of 10.8 and 10.8 Å. It repeats the electrode and the oxide with no vacuum, so it's a shorted capacitor with two interfaces, whose outer planes of metal are 18.8 Å apart. The electrode is 5 atomic planes of rock-salt TiN(001). It has r²SCAN's lattice. The oxide has its exact formula, with no further oxygen for the electrode. So thin a glass lies partly in layers along the electrodes. The learned potential PET-MAD melted the oxide and cooled it over 19 ps to its bulk's density, with springs that kept the electrode whole and the layers from mixing. r²SCAN took the lowest of 3 such stacks, tried 14 local disturbances on it (none of the last round lowered it by over 0.06 eV), and relaxed its atoms and period. It is one model, and a real interface has many structures. A barrier comes from a straight line through the oxide's inner potentials, extended towards the metal, though in a glass they can bend. ", "method": "Plane-wave PAW DFT, with waves that fade out about a cutoff of 510 eV and end at 561, a shifted 2×2×1 k-mesh and 0.2 eV of Gaussian smearing, extrapolated to none. The meta-GGA r²SCAN relaxed all the atoms. The screened hybrid HSE06, the meta-GGA LAK and the GGA PBEsol are single points on its structures. Each functional's last run had a search for lower electronic states, and a free spin unless a note says otherwise. A hybrid gives the oxide the widest gap of these, and is the least suited to the metal. The learned potential PET-MAD relaxed 11 starts at this site. r²SCAN relaxed 1 of the resulting forms. Before r²SCAN's lowest form was chosen, another learned potential relaxed 64 distortions of the best so far, which gave no new form to try. The lattice is the clean stack's. Every formation energy includes r²SCAN's step to a 4×4×1 mesh, which is +0.04 eV. The oxide's band edges are its bulk's in the same functional, lined up by the potential at its inner atoms. A glass's lie in the tails of its bands. The cell is neutral, so any charge on the defect comes from the electrodes, whose Fermi level sets it. Every value is for this cell's 8.6 × 10¹³ defects per cm², with no correction to a lone defect. Inside the oxide that density favours smaller charges, lowers a positive defect's levels and raises a negative one's. No value has vibrations or temperature.", "known_errors": "Against 10 measured barriers for electrons, in stacks with stoichiometric interfaces, HSE06 was 1.34 eV off on average (42% of their size), mostly too low. That failed our check, as it did no better between like cases than predicting no change. Against 8 measured barriers for electrons, in stacks with oxidised interfaces, HSE06 was 0.80 eV off on average (25% of their size), mostly too low. That failed our check, as it did no better between like cases than predicting no change. A defect's shift of the barrier had the measured sign in 9 of 9 cases in HSE06, as a median over sites, though 7 of those medians were under 0.1 eV. No formation energy or size of a shift was checked. Where this model's barriers differ from a real gate's, a defect inside the oxide can take another charge there, and its energy differs by about its charge times that. In r²SCAN, doubling the cell's area (at one k-point) lowered the formation energies of charged defects inside the oxide by 0.07 to 0.21 eV in HfO₂ (four cases, averaging 3.5% of their mean size) and by 0.4 to 0.5 eV in SiO₂ (three, 23%). It moved two in amorphous Al₂O₃ by −0.1 and +0.7 eV, the second of which had rebuilt the small cell's glass, and two at an interface by up to 0.06 eV. A harder search, from other random starts, agreed within 0.02 eV in 22 of 23 sampled cases, and lowered one O vacancy in a glass by 1.4 eV (23%). Both used only PET-MAD. Further starts from another learned potential lowered 5 of 50 cases by over 0.1 eV, by a median of 0.4 eV (19%) and up to 4.8, and the method says whether this case had those. No search annealed, so a lower form can still be missed, above all in a glass.", "conventions": "A formation energy exchanges atoms with Cl₂ molecules and N₂ molecules. Edges and peaks count from the Fermi level, and the near atoms' places from the defect, with z rising through the oxide from interface 1 to 2. The barrier runs from the Fermi level to the oxide's conduction edge. The bands' shift fades towards a far electrode because the two are shorted. The barrier's shift follows that of the bands back to the nearer interface, and a positive one raises the electrode's effective work function.", "the_site_in_the_clean_stack_in_r²SCAN": [{"atom": "N113", "bonds_angstrom": ["Ti 2.05", "Ti 2.10", "Ti 2.10", "Ti 2.13", "Ti 2.15"], "bader_charge": -1.71}], "formation_energy_eV": {"HSE06": 1.58, "LAK": 2.07, "r²SCAN": 1.73, "PBEsol": 1.33}, "electron_barrier_of_the_clean_interface_eV": {"HSE06": 1.32, "LAK": 1.04, "r²SCAN": 1.04, "PBEsol": 0.93}, "shift_of_that_barrier_eV": {"HSE06": -0.03, "LAK": -0.03, "r²SCAN": -0.03, "PBEsol": -0.03}, "agreement_of_the_functionals": {"formation_energy": "the same sign in all, with a spread of 0.74 eV, or 44% of its mean size", "shift_of_the_barrier": "the same sign in all, with a spread of 0.00 eV"}, "relaxed_structure": {"r²SCAN": {"bonds_angstrom": {"Cl290": {"Ti124": 2.41, "Ti125": 2.43, "Ti117": 2.45, "Ti118": 2.48, "Ti95": 2.6}}, "largest_move_of_a_host_atom_angstrom": {"within 5 Å": 0.3, "beyond": 0.04}, "near_atoms_angstrom": {"Cl290": [0.0, 0.0, 0.0], "Ti124": [0.49, -2.32, -0.42], "Ti125": [-2.37, -0.36, -0.43], "Ti117": [2.37, 0.44, -0.43], "Ti118": [-0.44, 2.39, -0.46], "Ti95": [0.0, 0.03, -2.6], "O150": [2.18, 0.47, 1.63], "O193": [-0.39, 2.22, 1.6], "O144": [-2.15, -0.27, 1.8], "N121": [-1.67, -2.41, -0.28], "N112": [2.46, -1.65, -0.29], "O289": [0.42, -2.37, 1.76], "N107": [1.69, 2.49, -0.35], "N114": [-2.47, 1.74, -0.3], "N90": [0.43, -2.04, -2.47], "N91": [-2.08, -0.38, -2.48], "N83": [2.09, 0.44, -2.47]}}}, "electrons": {"HSE06": {"oxide_edges_nearest_the_defect_in_the_clean_stack_eV": {"valence": -4.24, "conduction": 1.32}, "bader_charges": {"Cl290": -0.82, "Ti124": 1.81, "Ti125": 1.78, "Ti117": 1.88, "Ti118": 1.84, "Ti95": 1.8}, "their_changes_from_the_clean_stack": {"Ti124": -0.1, "Ti125": -0.09, "Ti117": -0.09, "Ti118": -0.08, "Ti95": -0.08}, "spin_on_the_near_atoms_muB": 0.0, "shift_of_the_oxide's_bands_eV_by_distance_from_that_interface": {"4 Å": -0.03, "7 Å": -0.02, "9 Å": -0.03, "12 Å": -0.02, "14 Å": -0.02}}, "LAK": {"oxide_edges_nearest_the_defect_in_the_clean_stack_eV": {"valence": -3.55, "conduction": 1.04}, "bader_charges": {"Cl290": -0.84, "Ti124": 1.84, "Ti125": 1.81, "Ti117": 1.9, "Ti118": 1.87, "Ti95": 1.82}, "their_changes_from_the_clean_stack": {"Ti124": -0.09, "Ti125": -0.08, "Ti117": -0.08, "Ti118": -0.07, "Ti95": -0.08}, "spin_on_the_near_atoms_muB": 0.0, "shift_of_the_oxide's_bands_eV_by_distance_from_that_interface": {"4 Å": -0.03, "7 Å": -0.02, "9 Å": -0.02, "12 Å": -0.02, "14 Å": -0.02}}, "r²SCAN": {"oxide_edges_nearest_the_defect_in_the_clean_stack_eV": {"valence": -3.4, "conduction": 1.04}, "bader_charges": {"Cl290": -0.82, "Ti124": 1.78, "Ti125": 1.75, "Ti117": 1.84, "Ti118": 1.81, "Ti95": 1.76}, "their_changes_from_the_clean_stack": {"Ti124": -0.09, "Ti125": -0.08, "Ti117": -0.08, "Ti118": -0.07, "Ti95": -0.08}, "spin_on_the_near_atoms_muB": 0.0, "shift_of_the_oxide's_bands_eV_by_distance_from_that_interface": {"4 Å": -0.03, "7 Å": -0.02, "9 Å": -0.02, "12 Å": -0.02, "14 Å": -0.02}}, "PBEsol": {"oxide_edges_nearest_the_defect_in_the_clean_stack_eV": {"valence": -2.97, "conduction": 0.93}, "bader_charges": {"Cl290": -0.78, "Ti124": 1.68, "Ti125": 1.66, "Ti117": 1.74, "Ti118": 1.71, "Ti95": 1.66}, "their_changes_from_the_clean_stack": {"Ti124": -0.08, "Ti125": -0.08, "Ti117": -0.07, "Ti118": -0.07, "Ti95": -0.07}, "spin_on_the_near_atoms_muB": 0.0, "shift_of_the_oxide's_bands_eV_by_distance_from_that_interface": {"4 Å": -0.03, "7 Å": -0.02, "9 Å": -0.02, "12 Å": -0.02, "14 Å": -0.01}}}, "run_times": ["search of the defect's forms with the learned potential PET-MAD (289 atoms): 208 s on 16 vCPUs (AMD EPYC).", "relaxation with r²SCAN, 2 runs (289 atoms): 139 to 745 s each on 16 vCPUs (AMD EPYC, AMD EPYC 9755).", "single point with r²SCAN, 4 runs (289 atoms): 343 to 2,401 s each on 32 vCPUs (AMD EPYC, AMD EPYC 9755).", "relaxations with a learned potential, and not DFT (289 atoms): 11 s on one shared H100.", "single point with HSE06 (289 atoms): 304 s on one H200.", "run in the DFT code that needed a larger machine (289 atoms): 1,247 s on 60 vCPUs (AMD EPYC).", "single point with HSE06 (289 atoms): 424 s on one H100.", "single point with LAK, 2 runs (289 atoms): 721 to 1,082 s each on 32 vCPUs (AMD EPYC, Intel Xeon).", "single point with PBEsol, 2 runs (289 atoms): 436 to 829 s each on 32 vCPUs (AMD EPYC, Intel Xeon)."]}